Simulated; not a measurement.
{"formula": "Cu2GeS3", "space_group": "P31m", "property": "lattice thermal conductivity", "of": {"temperature_K": 300}, "method": {"name": "the phonons' Boltzmann equation with three-phonon, four-phonon and isotope scattering but none by electrons, and wave-like tunnelling between branches, on forces from r²SCAN", "program": "The DFT code, phono3py 4.13 and FourPhonon 1.3, with our own scripts for the force constants", "known_error": "In our tests near 300 K, some in PBEsol, crystals that were too anharmonic for this method or had imaginary modes came out at 0.3 to 4 times the measured value."}, "notes": ["The crystal is taken as perfectly ordered, and any mixing of its elements on one kind of site, as in a solid solution, would usually lower the conductivity, and greatly if their masses differ widely.", "In r²SCAN the crystal has no gap, or one of under 0.1 eV. Heat that electrons carry, which is most of a good metal's, is left out, and so is their scattering of phonons. In our test, InAs, InSb and black phosphorus, whose calculated gaps are under 0.1 eV, came within 13% of their measured conductivities. Cu, TiC and θ-TaN came within 15% of the lattice's part in published calculations that have that scattering, but W was 4 times as high. Al was about 2 to 3.5 times as high as published even without it. TiN, HfN, TaC and NbC, which were checked for their high values, were 4 to 9 times as high as published lattice parts.", "An element's sites are numbered in the order in which the structure lists them.", "The supercells' electrons are smeared by 0.2 eV, which weakens any anomaly that comes from the Fermi surface.", "Wavevectors q are in the reciprocal axes of the conventional cell."], "caution": "Some of these results are doubtful; see the notes after them.", "structure": {"cell": {"a": 6.454, "c": 6.15}, "sites": [["Cu", "1a", 0, 0, 0], ["Cu", "3c", 0.3291, 0, 0.4751], ["Ge", "2b", "1/3", "2/3", 0.0037], ["S", "1a", 0, 0, 0.3648], ["S", "2b", "1/3", "2/3", 0.3609], ["S", "3c", 0.3343, 0, 0.8456]], "relaxed_in": "r²SCAN", "starting_structure": "a calculated one from the Open Quantum Materials Database"}, "values": {"conductivity_W_per_m_K": null}, "ground_state": {"method": "r²SCAN", "program": "dft", "energy_above_hull_meV_per_atom": 114, "magnetic_order": "none"}, "notes_on_the_results": {"notes": ["The conductivity isn't settled, since at 300 K the calculated widths of its phonons are on average 8.7% of their frequencies, and we trust this perturbation theory only up to 8%. The fitted force constants give no imaginary phonon.", "The solution itself came to 1.28 W/(m K), as a mean over directions. That and the figures below may be far off, and count as no values. In our tests, crystals that were too anharmonic mostly came out at 0.4 to 0.9 times their measured conductivities, but CuI at 4 times. The force constants were fitted to the forces in 118 randomly displaced supercells, without the long-range forces of Born charges, which need a gap.", "By direction, the solution came to 1.21 W/(m K) in the plane of a and b, and 1.43 along c.", "The heat capacity is 2.06 MJ/(m³ K). In displacements as large as classical thermal motion's, the cubic forces are 27% of the harmonic ones. The strongest bonds set that figure, which says little of a loosely held atom. Over all the modes, most of which carry little heat, the phonons' widths are on average 8.7% of their frequencies. Four-phonon collisions make 7% of the scattering of those that carry the heat.", "Half of the heat is carried by phonons below 36 cm⁻¹, and nine tenths below 85, in a spectrum that reaches 382 and whose widest gap runs from 341 to 365. Half is carried by free paths of over 20 nm, in modes that hold 0.45% of the heat capacity. Half is carried by phonons that are faster than 2.3 km/s, and half by those that live longer than 6.6 ps. These medians follow whichever modes still carry the heat, so more scattering can raise them.", "By frequency, in steps of 20 cm⁻¹ from zero, the shares of the heat are 21, 32, 24, 11, 6 and 3%, with 2% above 120. By branch, counted from the lowest at each wavevector, the first 6 carry 23, 36, 20, 2, 5 and 1%, and the other 30 together 12%.", "These are the 8 modes with the largest shares of the heat on this mesh of 729 wavevectors, each with its number of equivalent wavevectors, its frequency, speed and lifetime, and their joint share: branch 2 at q = (1/9, 0, 0), ×6, 16 cm⁻¹, 2.4 km/s, 58 ps, 9.5%; branch 3 at q = (1/9, 0, 1/9), ×12, 44 cm⁻¹, 4.9 km/s, 6.6 ps, 7.3%; branch 3 at q = (0, 0, 1/9), ×2, 36 cm⁻¹, 5.8 km/s, 15 ps, 4.6%; branch 1 at q = (1/9, 0, 1/9), ×12, 18 cm⁻¹, 2.4 km/s, 16 ps, 4.4%; branch 2 at q = (1/9, 0, 1/9), ×12, 26 cm⁻¹, 2.8 km/s, 12 ps, 4.2%; branch 3 at q = (1/9, 0, 0), ×6, 32 cm⁻¹, 4.6 km/s, 6.6 ps, 3.8%; branch 5 at q = (1/9, 0, 2/9), ×12, 72 cm⁻¹, 4.6 km/s, 4.1 ps, 3.2%; branch 2 at q = (1/9, 0, 2/9), ×12, 36 cm⁻¹, 2.8 km/s, 8.0 ps, 2.4%. The modes nearest Γ also stand for the longer waves that the mesh misses, so their shares, and those of the lowest frequencies, depend on the mesh.", "It would be 7% higher without four-phonon scattering, the same with one isotope of each element, and the same by relaxation times, which treat every collision as resisting the flow. Tunnelling between modes gives 21% of it, or 0.26 W/(m K), which is left out of the shares of the heat above. Our own correction for the longest sound waves, which phono3py's mesh samples poorly, gives 13% of the conductivity. In grains of 100 nm, whose walls scatter every phonon, it is 1.03 W/(m K), or 80% as much. That includes 0.26 W/(m K) of tunnelling, which was calculated again with the walls' scattering added to the modes' widths. Of the heat in those grains, tunnelling aside, half is carried below 44 cm⁻¹ and nine tenths below 96, and the lowest three branches carry 74%. With tunnelling, the conductivity within such a grain is 0.98 W/(m K) along a, 0.98 along b and 1.12 along c. Tunnelling isn't calculated again for the mean values without four-phonon scattering and with one isotope of each element, but is held at 0.26 W/(m K).", "By the fitted force constants, the lowest optical mode at Γ is 58 cm⁻¹, moving the atoms mostly perpendicular to c, with 58% of its kinetic energy on Cu (36% on Cu2 and 22% on Cu1), 25% on S (11% on S3) and 17% on Ge; and the lowest mode of the waves that double the cell, at A, is 43 cm⁻¹, moving the atoms mostly perpendicular to c, with 69% of its kinetic energy on Cu (69% on Cu2) and 31% on S (22% on S2). A mode can be low because its atoms are heavy, so these shares needn't show which atom is held most loosely.", "At 300 K its phonons are strongly damped. Heat then also shifts their frequencies, which is left out, and can change the value by a third or more.", "Its harmonic spectrum, by frozen waves, leaves it unsettled whether any mode is imaginary. The lowest came out at 8i cm⁻¹ at q = (1/6, 1/6, 0).", "The remaining notes are on the crystal's structure and ground state.", "Another structure of this formula, one from the Materials Project in space group Cc, lies 105 meV per atom below the crystal."]}, "run_times": {"this_property": ["Drawing of randomly displaced supercells: 1 s on 4 vCPUs (Intel Xeon).", "r²SCAN single point, 122 runs: from 8 s (36 atoms, 3×3×3 k-mesh) to 75 s (60 atoms, 36 k-points) on 16 vCPUs, summing to 61 min.", "phono3py and FourPhonon, phonon Boltzmann transport with three-phonon scattering and randomly sampled four-phonon processes, after a fit of force constants to given forces (12 atoms, 729 three-phonon q-points): 5.7 min on 16 vCPUs (Intel Xeon).", "Together these used 18 vCPU-hours."]}}